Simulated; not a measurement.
{"formula": "C11H10N2O2", "space_group": "Cc", "property": "orbital make-up of the electronic states", "method": {"name": "r²SCAN+rVV10, with Löwdin's projections of the states", "program": "our DFT code", "known_error": "In our tests on 61 crystals, our DFT code and VASP agreed within 0.05 eV on a centre and 1 point on a share nine times in ten, but another choice of orbitals often changes a share by 10 to 60% of itself, and typically moves a centre by 0.1 eV, or by 0.3 for an early metal's d and 0.7 for a metal's p."}, "notes": ["Our DFT code projects the states on free atoms' orbitals, made orthogonal by Löwdin's method, and our own script averages over energy, so counts and shares are approximate.", "A shell's centre is the mean energy of the middle 80% of its filled states, over all its element's atoms, and its marks are the means around their 10% and 90% points. Its count includes its share of the bonds, so a formally empty shell has one too.", "Energies are from the valence-band top, and states are counted down to −12 eV. A shell may have gaps between its marks, so its centre is a mean and needn't be a level. Weight in a distant band can pull a mark far out, and the centre too.", "The shares of the highest filled and the lowest empty state are means over any states that are degenerate with them. Those within 0.3 eV can differ, since a flatter band nearby can outweigh that state.", "The rest of the states lies in shells that aren't named, such as most elements' outer s, or in no orbital, as between the atoms.", "The remaining notes are on the crystal's structure and ground state.", "In a crystal of molecules, the gap in r²SCAN+rVV10 was typically 35 to 45% narrower than by G₀W₀ in our tests."], "caution": "Some of these results are doubtful; see the notes after them.", "values": {"filled_shells": {"C 2p": {"electrons_per_atom": 2.7, "centre_eV": -5.02, "lower_mark_eV": -9.5, "upper_mark_eV": -1.0}, "H 1s": {"electrons_per_atom": 0.7, "centre_eV": -5.63, "lower_mark_eV": -9.7, "upper_mark_eV": -2.9}, "O 2p": {"electrons_per_atom": 4.2, "centre_eV": -4.73, "lower_mark_eV": -9.0, "upper_mark_eV": -1.1}, "N 2p": {"electrons_per_atom": 3.7, "centre_eV": -3.86, "lower_mark_eV": -10.2, "upper_mark_eV": -0.6}}, "shares_within_0.3_eV_of_the_valence_band_top_percent": {"C 2p": 67, "O 2p": 24, "N 2p": 4, "H 1s": 3, "the rest": 2}, "shares_within_0.3_eV_of_the_conduction_band_bottom_percent": {"C 2p": 60, "N 2p": 35, "the rest": 5}, "shares_of_the_highest_filled_state_percent": {"C 2p": 66, "O 2p": 24, "N 2p": 5, "H 1s": 3, "the rest": 2}, "shares_of_the_lowest_empty_state_percent": {"C 2p": 59, "N 2p": 35, "the rest": 5}}, "structure": {"cell": {"a": 8.408, "b": 18.766, "c": 6.94, "beta": 121.6}, "sites": [["C", "4a", 0, 0.0278, 0], ["C", "4a", -0.0133, 0.2083, 0.3874], ["C", "4a", 0.147, 0.4785, 0.3865], ["C", "4a", 0.2524, 0.4605, 0.9226], ["C", "4a", 0.2359, 0.4142, 0.4102], ["C", "4a", 0.2732, 0.0933, 0.1162], ["C", "4a", 0.3081, 0.1246, 0.9621], ["C", "4a", 0.3326, 0.123, 0.3265], ["C", "4a", 0.4021, 0.1899, 0.0177], ["C", "4a", 0.4263, 0.1877, 0.3785], ["C", "4a", 0.4607, 0.222, 0.226], ["H", "4a", -0.0192, 0.1922, 0.2333], ["H", "4a", 0.0307, 0.2269, 0.7706], ["H", "4a", 0.0034, 0.4812, 0.3426], ["H", "4a", 0.1297, 0.2034, 0.5307], ["H", "4a", 0.1923, 0.4078, 0.9057], ["H", "4a", 0.1635, 0.3638, 0.384], ["H", "4a", 0.2547, 0.1006, 0.7973], ["H", "4a", 0.302, 0.0964, 0.442], ["H", "4a", 0.3943, 0.3253, 0.9143], ["H", "4a", 0.4729, 0.2123, 0.5406], ["O", "4a", 0.1814, 0.0278, 0.0597], ["O", "4a", 0.4262, 0.219, 0.8557], ["N", "4a", 0.4306, 0.4627, 0.9804], ["N", "4a", 0.4137, 0.4102, 0.4662]], "relaxed_in": "r²SCAN+rVV10", "starting_structure": "a measured one from the Crystallography Open Database"}, "ground_state": {"method": "r²SCAN+rVV10", "program": "our DFT code", "energy_above_hull_meV_per_atom": 258, "magnetic_order": "none"}, "notes_on_the_results": {"notes": ["What a shell has below the lowest energy that is counted, as in the 2s bands of N, O and F, is left out, so its count can be short. That limit may run through a band here, so the marks and centres of N 2p may depend on it.", "The remaining notes are on the crystal's structure and ground state.", "Its volume ends 7% smaller than in the measured structure from which it began. The calculation leaves out thermal and zero-point expansion."]}, "run_times": {"this_property": ["Our DFT code, r²SCAN+rVV10 single point with density of states (50 atoms, 4×4×4 k-mesh, 9×9×9 k-mesh for the density of states): 3.7 min on 16 vCPUs (Intel Xeon)."]}}